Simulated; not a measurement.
{"formula": "K2Cu2TeO6", "space_group": "C2/m", "property": "magnetic ground state among collinear orders", "method": {"name": "r²SCAN", "program": "dft", "known_error": "On insulators without a U in our tests, it told rightly whether a magnet has a net moment or is an antiferromagnet in 124 of 135, missed measured ordered moments by 0.4 μB on average, and gave an order to 9 of 22 that really have none. Its competing phases and elements may have used any of our builds. Put on one zero, their energies agreed within 0.13 meV per atom in nine of ten, but about one magnetic run in fifty ended in another state."}, "notes": ["The moments are spins alone, and a site's is that within a sphere whose radius is about 0.4 of its atom's shortest bond.", "A label such as O1 counts that element's sites, in the structure's order.", "The values with spin–orbit coupling rest on a further run, with no atom moved and the spins started along c. All the others leave it out."], "caution": "Some of these results are doubtful; see the notes after them.", "values": {"magnetic_order": "antiferromagnetic", "kind_of_order_is_decided_in_this_method": true, "net_moment_μB_per_formula_unit": 0.0, "site_moments_μB": {"Cu": [0.65, -0.65], "O1": [0.13, -0.13], "O2": [0.08, -0.08]}, "with_spin_orbit": {"sizes_of_spin_moments_μB": {"Cu": 0.65}}, "without_it_on_the_same_k_points": {"sizes_of_spin_moments_μB": {"Cu": 0.65}}, "list_of_orders": [{"order": "the ground state's order (spins opposed in none of the Cu–Cu pairs at 2.89 Å, half at 3.27 Å and none at 6.71 Å)", "energy_meV_per_magnetic_atom": -15.3}, {"order": "spins opposed in none of the Cu–Cu pairs at 2.89 Å, half at 3.27 Å and all at 6.71 Å", "energy_meV_per_magnetic_atom": -15.3}, {"order": "spins opposed in all of the Cu–Cu pairs at 2.89 Å, all at 3.27 Å and none at 6.71 Å", "energy_meV_per_magnetic_atom": -11.0}, {"order": "spins opposed in all of the Cu–Cu pairs at 2.89 Å, all at 3.27 Å and all at 6.71 Å", "energy_meV_per_magnetic_atom": -10.9}, {"order": "parallel spins", "energy_meV_per_magnetic_atom": 0}]}, "structure": {"cell": {"a": 5.837, "b": 8.731, "c": 6.706, "beta": 112.94}, "sites": [["K", "4g", 0, 0.1816, 0], ["Cu", "4h", 0, 0.3344, 0.5], ["Te", "2c", 0, 0, 0.5], ["O", "4i", 0.2533, 0, 0.3646], ["O", "8j", 0.1818, 0.1622, 0.6883]], "relaxed_in": "r²SCAN", "starting_structure": "a calculated one, made by putting other elements into a structure from the Materials Project or the Crystallography Open Database and relaxing it with the learned potential PET-OMat"}, "ground_state": {"method": "r²SCAN", "program": "dft", "energy_above_hull_meV_per_atom": 16}, "notes_on_the_results": {"notes": ["By their coarse meshes of k-points, the list's energies can be several meV off.", "Spins are parallel out to 2.89 Å, and opposed in half of the Cu–Cu pairs at 3.27 Å. The spins form (110) layers 1.5 to 3.1 Å apart, two up and two down.", "This is the lowest state found from 13 collinear starts. The list's distances and energies, per Cu, are from rougher runs with fewer k-points, on the structure relaxed from parallel spins. With the full k-points, and relaxed only where that promised a gain, this state lies 15.4 meV per Cu below parallel spins. Relaxing this order promised next to no gain, so its structure is the one to which the parallel start relaxed. The list leaves out further states, from −9.3 up.", "Without a U, the gap in r²SCAN of a compound with moments on an open d shell can be several times too narrow."]}}